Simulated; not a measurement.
{"formula": "CaZn(SO4)2", "space_group": "C2/m", "property": "refractive index and optical absorption", "method": {"name": "r²SCAN by independent particles, moved to HSE06's gap, without excitons, local fields, phonons or spin–orbit coupling", "program": "dft", "known_error": "In our tests on 54 crystals with direct gaps over 1.2 eV, it missed the refractive index measured below the gap by 3% on average, while Abbe numbers were about a quarter too high, and absorption near the edge was often only half the measured."}, "notes": ["The onsets share the error of HSE06's gap. In our tests on 19 crystals other than halides to which it gave over 6 eV, HSE06 missed the measured gap, mostly an edge of absorption, by 0.65 eV on average, and was usually too narrow.", "The remaining notes are on the crystal's structure and ground state.", "The gap in r²SCAN is typically 20 to 30% too narrow, by our tests."], "values": {"refractive_index_at_long_wavelengths": 1.63, "electronic_permittivity": 2.67, "refractive_index_at_589_nm": 1.65, "refractive_index_at_589_nm_by_polarisation": {"along b": 1.64, "along a": 1.64, "perpendicular to the ab plane": 1.66}, "birefringence_at_long_wavelengths": 0.023, "birefringence_at_589_nm": 0.023, "abbe_number": 79, "onset_of_direct_absorption_at_1_per_μm_eV": 8.07, "onset_above_band_gap_eV": 0.98, "onset_of_direct_absorption_at_10_per_μm_eV": 8.49, "direct_absorption_at_589_nm_per_μm": 0, "efficiency_of_an_ideal_solar_cell_0.5_μm_thick_by_direct_absorption_percent": 0.0}, "structure": {"cell": {"a": 7.987, "b": 5.249, "c": 7.062, "beta": 92.79}, "sites": [["Ca", "2a", 0, 0, 0], ["Zn", "2c", 0, 0, 0.5], ["S", "4i", 0.3626, 0, 0.7288], ["O", "4i", 0.2468, 0, 0.5628], ["O", "4i", 0.2806, 0, 0.9106], ["O", "8j", 0.0287, 0.2682, 0.276]], "relaxed_in": "r²SCAN", "starting_structure": "a calculated one, made by putting other elements into a structure from the Materials Project or the Crystallography Open Database and relaxing it with the learned potential PET-OMat"}, "ground_state": {"method": "r²SCAN", "program": "dft", "energy_above_hull_meV_per_atom": 16, "magnetic_order": "none"}, "notes_on_the_results": {"notes": ["Every transition is moved up by 1.28 eV, which makes the least direct gap 7.23 eV, as in HSE06. The band gap in HSE06 is 7.09 eV, and without phonons nothing is absorbed between the two.", "The transition across r²SCAN's least direct gap, at Γ, is weak: its Kane energy 2|p|²/m is 0.02 eV, as a mean over polarisations. That is summed over the 2 transitions within about 0.03 eV of the lowest. The first transition at that point whose mean Kane energy is 1 eV or more lies 1.76 eV higher.", "Direct absorption that is under 1 per μm, but can still matter in a thick piece, begins at the least direct gap of 7.23 eV.", "Some polarisation reaches 1 per μm at 7.94 eV, and at 8.16 eV all of them do, a spread of 0.22 eV. The first polarisation lies along b and the last at 28° from c, 90° apart.", "Up to 14 eV, the mean ε₂, smoothed, has peaks of 2.0 at 9.6 eV and 5.0 at 11.8 eV."]}, "run_times": {"this_property": ["HSE06 single point with band energies (12 atoms, 48 k-points, bands at 4 k-points): 12 s on 16 vCPUs (AMD EPYC).", "r²SCAN single point with independent-particle optics, 2 runs (12 atoms, 120 k-points): 14 s (1 k-point for the optics, 29 empty bands) and 2.3 min (41 empty bands) on 4 vCPUs (AMD EPYC).", "Together these used 13 vCPU-minutes."]}}